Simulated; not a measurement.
{"step": "Al(acac)I2* → AlI2* + acac*", "abbreviations": {"acac": "acetylacetonate, C5H7O2"}, "face": "RhAl(110)", "about": "Part of a network of reactions for the thermal atomic layer deposition of RhAl on itself. The slab was cut from the crystal at rev-vdW-DF2's lattice (a = 2.990 Å), and is 6.4 Å thick, with its lowest 50% of atoms held and Al and Rh outermost. In rev-vdW-DF2 it had the lowest surface energy of 8 endings of 5 low-index faces that aren't polar, each in its smallest cell, at chemical potentials midway between those of the film's equilibria with its two neighbouring solids. In rev-vdW-DF2's tests of this slab with Cl, CO and an adatom, a finer k-mesh than the energies' moved an energy of adsorption by up to 0.04 eV (2.3%), a wider cell (where the site was the same) by 0.009 eV (0.5%), and more held layers by 0.06 eV (3.7%), where the percentages are of those energies' mean size.", "method": "Plane-wave PAW DFT in our DFT code. rev-vdW-DF2 made the structures and vibrations, from starts that learned potentials proposed, and r²SCAN+rVV10, optB88-vdW and RPBE are single points on those structures. optB88-vdW is close kin to rev-vdW-DF2, so their agreement shows little, and RPBE has no dispersion, so it binds large fragments too weakly. A star marks what is adsorbed. Each fragment is alone in its cell on a clean face, where a film that grows is crowded and rough. Energies are electronic, with no zero-point energy unless they say so. The slab is Al56Rh56, with its lowest 56 atoms held, in a cell of 1.77 nm² by 27.5 Å, with a dipole correction. Its k-mesh is 2×2 shifted for structures and 2×2 shifted for energies, which are extrapolated from a Gaussian smearing of 0.2 eV. Each energy had a search for lower electronic states. rev-vdW-DF2's also tested for a magnet, and the other methods have spin only where it found one. Reactants and products are each at their lowest found, and apart, from runs that aren't among those timed here.", "search": "The learned potential PET-MAD began 64 scans, and refined the lowest. Another learned potential climbed from 32 copies of the lowest tops.", "known_errors": ["Against 9 binding energies of H, O and small molecules on Ru, Rh and Ir, derived from measurements, the mean absolute error was 0.33 eV (29% of the mean size) in rev-vdW-DF2, 0.49 (43%) in r²SCAN+rVV10, 0.33 (29%) in optB88-vdW and 0.29 (25%) in RPBE. In rev-vdW-DF2, all of them were too strong. RPBE's error is mostly that of NH₃ and two alkanes, which it binds too weakly or not at all. In rev-vdW-DF2, 7 differences between them of over 0.2 eV (0.61 on average) were 25% off, and 100% had the right sign. So rev-vdW-DF2 missed our pass mark (0.2 eV and 25%, with differences under 50% off and 85% right in sign). Trends between faces are barely tested. No measured case had a halogen, a precursor or a large ligand, or was on Mo or a compound.", "In all 26 whole reactions that were checked against tabulated enthalpies (of metal halides, carbonyls and RuO₄), all four methods put the way from the gaseous precursor to the film too far uphill, by a mean 1.6 to 1.9 eV a molecule (47% to 57% of the mean size). Their spread doesn't show this error, and how it's shared among the steps is unknown.", "A random 162 steps were searched again on PET-MAD alone, about three times as hard and from another seed. In rev-vdW-DF2 its top was over 0.1 eV lower (about 14% of a typical barrier) in 24, and that much higher in 11. Only 10 of the lower ones were converged saddles that lead to the products, and those were at most 0.5 eV lower.", "As a test of the program alone, VASP made r²SCAN+rVV10 single points on the same structures for 1099 steps of smaller fragments without spin. Its barriers differed from our DFT code's by a mean 0.004 eV (0.6% of their mean size), and by at most 0.03."], "outcome": "Its barrier is unknown, which doesn't show that the step is slow. DFT converged no saddle on the lowest proposed path, and gave no sound estimate of its top.", "reaction_energy_eV": {"rev-vdW-DF2": 1.62, "r²SCAN+rVV10": 1.81, "optB88-vdW": 1.62, "RPBE": 2.1, "range": "0.48 eV, 27% of their mean size (0.19 eV without RPBE)", "signs": "agree"}, "notes": ["Whatever has over nine atoms other than H is in a wider cell than the rest. Each energy is taken against its own cell's clean slab."], "doubts": ["Some of these results are doubtful; see the notes after them."], "notes_on_the_results": {"doubts": ["AlI2* has a pose 0.26 eV lower in rev-vdW-DF2 that counts as broken, though its Al–I distance is only 3.53 Å, so its energy depends on where a bond is taken to end."]}, "run_times": ["a search for a fragment's poses with the learned potential PET-MAD (129 atoms): 1,272 s on 16 vCPUs (AMD EPYC).", "a search for a step's saddles with the learned potential PET-MAD (129 atoms): 6,361 s on 16 vCPUs (Intel Xeon).", "rev-vdW-DF2 search for a saddle and its ends in our DFT code, with the learned potential PET-MAD choosing the steps (129 atoms): 13,707 s on 16 vCPUs (Intel Xeon).", "rev-vdW-DF2 relaxation of a slab in our DFT code (112 atoms): 67 s on 16 vCPUs (AMD EPYC).", "rev-vdW-DF2 single point on a slab in our DFT code, with a search for lower electronic states, 2 runs (112 atoms): 45 to 396 s each on 16 vCPUs (AMD EPYC).", "r²SCAN+rVV10 single point on a slab in our DFT code, with a search for lower electronic states (112 atoms): 139 s on 16 vCPUs (AMD EPYC).", "optB88-vdW single point on a slab in our DFT code, with a search for lower electronic states (112 atoms): 38 s on 16 vCPUs (AMD EPYC).", "RPBE single point on a slab in our DFT code, with a search for lower electronic states (112 atoms): 48 s on 16 vCPUs (AMD EPYC).", "searches for saddles and their ends with a learned potential, and not DFT (129 atoms): 64 s on one shared H100.", "rev-vdW-DF2 relaxation of a held top in our DFT code, with the learned potential PET-MAD choosing the steps (129 atoms): 194 s on 16 vCPUs (AMD EPYC)."]}